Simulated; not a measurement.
{"formula": "Lu2S3", "space_group": "Pnma", "property": "Bader charges", "method": {"name": "r²SCAN, with Bader's analysis of the density", "program": "our DFT code", "known_error": "In our tests on over 100 crystals, our DFT code's and VASP's mean charges of an element differed by 0.01 e in the median, and by about 0.3 e at most, in perchlorates, where our DFT code's match a calculation with all the electrons."}, "notes": ["A Bader charge is not an oxidation state: in a salt it's usually smaller, and in an alloy it also counts how the atoms share the space.", "Our own script averages the atoms' charges, and gives any maximum of the density on a bond between two like atoms of a non-metal or metalloid to those atoms.", "The remaining notes are on the crystal's structure and ground state.", "A real form can lie above another if it is made at high pressure or temperature. DFT can also misrank two forms, as r²SCAN puts rutile above anatase, and hcp Co above bcc."], "values": {"mean_charges_e": {"Lu": 1.98, "S": -1.32}, "mean_basin_volumes_Å3": {"Lu": 13.6, "S": 24.8}}, "structure": {"cell": {"a": 10.401, "b": 3.768, "c": 10.366}, "sites": [["Lu", "4c", 0.0111, 0.25, 0.187], ["Lu", "4c", 0.1916, 0.25, 0.5038], ["S", "4c", 0.118, 0.25, 0.9441], ["S", "4c", 0.2743, 0.25, 0.1923], ["S", "4c", 0.4537, 0.25, 0.8728]], "relaxed_in": "r²SCAN", "starting_structure": "a calculated one from the Materials Project"}, "ground_state": {"method": "r²SCAN", "program": "our DFT code", "energy_above_hull_meV_per_atom": 56, "magnetic_order": "none"}, "notes_on_the_results": {"notes": ["The remaining notes are on the crystal's structure and ground state.", "The crystal lies 56 meV per atom above another structure of this formula, one built by analogy with a form of Sc₂S₃, in space group Fddd.", "At its size, the gap in r²SCAN is typically 20 to 40% too narrow, by our tests, and can be under half the real one."]}, "run_times": {"this_property": ["Our DFT code, r²SCAN single point with Bader charges (20 atoms, 90 k-points): 30 s on 4 vCPUs (AMD EPYC)."]}}